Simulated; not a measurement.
{"formula": "Ni2CoAl", "space_group": "I4/mmm", "property": "relaxed structure and formation energy", "method": {"name": "r²SCAN", "program": "dft", "known_error": "On magnetic metals in our tests, it missed measured formation enthalpies by 0.08 eV per atom and volumes by 2% on average. Its competing phases and elements may have used any of our builds. Put on one zero, their energies agreed within 0.13 meV per atom in nine of ten, but about one magnetic run in fifty ended in another state."}, "notes": ["A learned potential took the relaxation's first steps, and DFT finished it. No distortion of lower symmetry was looked for, except any that an order of spins or orbitals brings, so the crystal may be unstable against one.", "The hull is built from a list of measured and predicted phases of these elements, in the same method. Most of those were relaxed by a learned potential and then loosely by DFT, which in a few left the potential's cell as it was.", "In our tests the cohesive energies of 22 transition metals missed by 0.4 eV per atom on average, and a compound carries its elements' errors in proportion.", "The states at the Fermi level are averaged over about 0.1 eV.", "r²SCAN puts the magnetic metals Cr, Fe and Co too low in energy beside many of their compounds, so one that has been made can seem unstable, most of all where that element is among its competing phases. In our tests, the formation energies of CoSb, Co₂P, Zr₂Co, HfCo₂, FeGe, FeSi and Cr₃Si lay about 0.1 to 0.2 eV per atom above measured ones, but those of Pt's alloys with Cr or Fe (CrPt₃, FePt, FePt₃ and Fe₃Pt) lay about as far below.", "r²SCAN can give a metal moments that are too large, or that the real one lacks, and can choose the wrong order."], "values": {"formation_energy_eV_per_atom": -0.306, "energy_above_hull_meV_per_atom": 80, "cohesive_energy_eV_per_atom": 4.71, "band_gap_eV": 0.0, "states_at_fermi_level_per_eV_per_atom": 0.4, "unenhanced_sommerfeld_coefficient_mJ_per_K2_per_mol_of_atoms": 0.95, "density_g_per_cm3": 7.57, "volume_Å3_per_atom": 11.16, "magnetic_order": "ferromagnetic", "kind_of_order_is_decided_in_this_method": true, "net_moment_μB_per_formula_unit": 2.14, "dimensions_of_bonding": 3, "is_polar": false, "nearest_neighbours_Å": {"Ni–Al": 2.49, "Ni–Co": 2.49}, "neighbours": {"Ni": "4 Co at 2.49 Å, 4 Al at 2.49 Å and 4 Ni at 2.54 Å [cuboctahedron]", "Co": "8 Ni at 2.49 Å and 4 Al at 2.54 Å [cuboctahedron]", "Al": "8 Ni at 2.49 Å and 4 Co at 2.54 Å [cuboctahedron]"}, "shortest_distances_of_other_pairs_Å": {"Co–Co": 3.59, "Al–Al": 3.59}, "lowest_mixture_of_other_formulas": [{"formula": "Ni2Al", "space_group": "Pmma", "share_of_atoms": 0.75, "formation_energy_eV_per_atom": -0.515, "structure_is_by_analogy": true}, {"formula": "Co", "share_of_atoms": 0.25}], "energy_above_that_mixture_meV_per_atom": 80}, "structure": {"cell": {"a": 3.589, "c": 6.927}, "sites": [["Ni", "4d", 0, 0.5, 0.25], ["Co", "2a", 0, 0, 0], ["Al", "2b", 0, 0, 0.5]], "relaxed_in": "r²SCAN", "before_relaxation": {"source": "a calculated one from the Alexandria database", "space_group": "I4/mmm", "cell": {"a": 3.599, "c": 7.056}, "sites": [["Ni", "4d", 0, 0.5, 0.25], ["Co", "2a", 0, 0, 0], ["Al", "2b", 0, 0, 0.5]]}}, "notes_on_the_results": {"notes": ["The formation energy is relative to ferromagnetic fcc Ni, ferromagnetic fcc Co (lower in r²SCAN than its usual form) and fcc Al.", "Another structure of this formula, one built by analogy with a form of Ni₂MnAl, in space group Fm-3m, lies 20 meV per atom above the crystal."]}, "run_times": {"relaxation_and_ground_state": ["The learned potential PET-OMat, first guess at the structure, which DFT may not use (4 atoms): 11 s on 4 vCPUs (AMD EPYC).", "r²SCAN single point, 11 runs: from 8 s (4 atoms, 200 k-points, spin-polarised) to 36 s (16 atoms, 200 k-points, spin-polarised, light settings) on 4 vCPUs (Intel Xeon), summing to 3.1 min.", "r²SCAN single point, 5 runs (spin-polarised): from 7 s (8 atoms, 500 k-points, light settings) to 23 s (16 atoms, 216 k-points, light settings) on 16 vCPUs, summing to 70 s.", "r²SCAN relaxation (4 atoms, 864 k-points, spin-polarised, 5 steps): 20 s on 4 vCPUs (Intel Xeon).", "r²SCAN relaxation, 5 runs (spin-polarised): from 19 s (4 atoms, 4,800 k-points, 4 steps) to 74 s (16 atoms, 225 k-points, 9 steps) on 16 vCPUs, summing to 2.9 min.", "r²SCAN single point with band energies (4 atoms, 4,800 k-points, bands at 392 k-points, spin-polarised): 17 s on 16 vCPUs (Intel Xeon).", "Together these used 84 vCPU-minutes."]}}